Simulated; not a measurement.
{"material": "amorphous Sc₀.₈Ti₀.₂O₁.₆ on Si", "family": "amorphous insulators on silicon, germanium and other cubic channels", "design": {"channel": "Si", "host": "Sc", "guest": "Ti", "share": 0.2, "nitrogen": 0}, "what": "one periodic stack of amorphous Sc₀.₈Ti₀.₂O₁.₆ and Si(001), with two interfaces", "formula": "Sc36Ti9O88Si88", "method": "A stack is periodic, with two abrupt interfaces on Si(001), and has no native oxide, interlayer, hydrogen or fixed charge. The insulator has just enough extra anions to take the electrons of the faces' cut bonds. The insulator was melted and quenched between the faces by the learned potential PET-MAD, with every mass set to 25 u, under restraints that keep the channel whole, its back bonds free of anions, the anions apart and the film unpolarised. Then r²SCAN relaxed it for up to about eight steps at one k-point, with the channel's inner planes held, and lined up the two sides by the potentials at their atoms. The insulator's edges are medians over 6 cells of the glass alone, which PET-MAD quenched and r²SCAN relaxed. They are from PBE0 with 1/ε∞ of exact exchange, in one snapshot of PET-MAD's zero-point and 300 K vibrations. The channel's edges are HSE06's at r²SCAN's lattice, with the valence edge raised as spin–orbit coupling raises r²SCAN's. The code is our DFT code, but for the channel's lattice and spin–orbit shift and the glass's ε∞, which are VASP's.", "check_against_measurements": {"summary": "This method failed its check, against internal photoemission from one group on 12 channels and photoemission from seven groups on silicon. Between channels, a change in the insulator's conduction edge over the channel's valence edge was 0.68 eV off (root mean square), where 0.5 was allowed and predicting no change gives 0.70. A change of insulator was 0.69 eV off for electrons, against 0.64, and 0.87 for holes, against 0.92. Without silica, both were about twice as far off as predicting no change. Against internal photoemission, the conduction edges of insulators other than silica lay 0.5 eV too low on silicon, on average, and 0.5 eV too high on germanium. Barriers for holes were 0.7 eV too high on average, and Al₂O₃'s and HfO₂'s on silicon 0.9 to 2.3 eV too high. Nine of the alloy channels weren't compared, SiGe among them. The channel's gap, which the barrier for electrons subtracts, is unchecked, as are the density, the permittivity and the bonds.", "properties": {}}, "caveats": ["The potential feels no long-range field, and it sets where the ions near the interface end up, and so the interface's dipole. Melting eight pairs again in r²SCAN moved their mean barriers by up to 0.7 eV, and the standard errors leave that out.", "A stack has a gap if r²SCAN gives it over 0.3 eV at its one k-point. The others are averaged in, and the mean is unsound if they are the majority.", "By our own rule, a cell is partly crystallised if its cations' strongest Bragg peak is over half a perfect crystal's. Glassy ones have 0.15 to 0.4 of it, and some lie between.", "The hybrid's gaps of these glasses can miss those of real films by about 2 eV either way. Silica's is 9.9 eV against a measured 8.9 (Afanas'ev and Stesmans, 2000)."], "against_photoemission": "This very pair wasn't compared. In the check's Sc₂O₃ on Si, the insulator's conduction edge over the channel's valence edge is 0.33 eV below one group's measured value, and the barrier for holes is 0.51 eV above what follows from that group's gap of the insulator. This design may miss by another amount.", "this_stack": {"electron_barrier_ev": 0.95, "hole_barrier_ev": 3.468, "r2scan_gap_at_one_k_point_ev": 1.005}, "mean_of_all_stacks": {"electron_barrier_ev": 0.99, "hole_barrier_ev": 3.43, "percent_with_a_gap": 100.0}, "partly_crystallised": false, "strongest_bragg_peak_of_the_cations": 0.363, "mean_atom_of_the_channel_faces": {"bonds_to_insulator_anions": 2.0, "bonds_to_insulator_cations": 0.0, "bonds_along_the_face": 0.0, "share_with_under_four_bonds": 0.0}, "largest_force_left_ev_angstrom": 0.085, "quench_ps": 13.8, "structure_from_learned_potential": {"lattice_angstrom": [[10.88, 0.0, 0.0], [0.0, 10.88, 0.0], [0.0, 0.0, 30.856]], "sites_fractional": [["Si", 0.9805, 0.9735, 0.4434], ["Si", 0.2633, 0.2668, 0.4431], ["Si", 0.017, 0.5217, 0.4382], ["Si", 0.2276, 0.7307, 0.4391], ["Si", 0.5326, 0.0227, 0.4448], ["Si", 0.7348, 0.2338, 0.4355], ["Si", 0.4797, 0.4651, 0.4428], ["Si", 0.7719, 0.7657, 0.445], ["Si", 0.125, 0.3735, 0.3973], ["Si", 0.3756, 0.1208, 0.4012], ["Si", 0.1207, 0.8721, 0.3962], ["Si", 0.376, 0.6182, 0.3995], ["Si", 0.6163, 0.3678, 0.3941], ["Si", 0.8756, 0.1156, 0.3968], ["Si", 0.6292, 0.8737, 0.3999], ["Si", 0.8708, 0.6262, 0.3967], ["Si", 0.9983, 0.2477, 0.3538], ["Si", 0.2504, 0.9989, 0.3546], ["Si", 0.9969, 0.7484, 0.3519], ["Si", 0.2504, 0.4994, 0.353], ["Si", 0.4929, 0.2431, 0.3519], ["Si", 0.7487, 0.996, 0.3525], ["Si", 0.4992, 0.7492, 0.3555], ["Si", 0.7466, 0.4975, 0.3534], ["Si", 0.125, 0.125, 0.3085], ["Si", 0.375, 0.375, 0.3085], ["Si", 0.125, 0.625, 0.3085], ["Si", 0.375, 0.875, 0.3085], ["Si", 0.625, 0.125, 0.3085], ["Si", 0.875, 0.375, 0.3085], ["Si", 0.625, 0.625, 0.3085], ["Si", 0.875, 0.875, 0.3085], ["Si", 0.0, 0.0, 0.2644], ["Si", 0.25, 0.25, 0.2644], ["Si", 0.0, 0.5, 0.2644], ["Si", 0.25, 0.75, 0.2644], ["Si", 0.5, 0.0, 0.2644], ["Si", 0.75, 0.25, 0.2644], ["Si", 0.5, 0.5, 0.2644], ["Si", 0.75, 0.75, 0.2644], ["Si", 0.125, 0.375, 0.2204], ["Si", 0.375, 0.125, 0.2204], ["Si", 0.125, 0.875, 0.2204], ["Si", 0.375, 0.625, 0.2204], ["Si", 0.625, 0.375, 0.2204], ["Si", 0.875, 0.125, 0.2204], ["Si", 0.625, 0.875, 0.2204], ["Si", 0.875, 0.625, 0.2204], ["Si", 0.0, 0.25, 0.1763], ["Si", 0.25, 0.0, 0.1763], ["Si", 0.0, 0.75, 0.1763], ["Si", 0.25, 0.5, 0.1763], ["Si", 0.5, 0.25, 0.1763], ["Si", 0.75, 0.0, 0.1763], ["Si", 0.5, 0.75, 0.1763], ["Si", 0.75, 0.5, 0.1763], ["Si", 0.125, 0.125, 0.1322], ["Si", 0.375, 0.375, 0.1322], ["Si", 0.125, 0.625, 0.1322], ["Si", 0.375, 0.875, 0.1322], ["Si", 0.625, 0.125, 0.1322], ["Si", 0.875, 0.375, 0.1322], ["Si", 0.625, 0.625, 0.1322], ["Si", 0.875, 0.875, 0.1322], ["Si", 0.9985, 0.9981, 0.0885], ["Si", 0.2535, 0.2501, 0.0887], ["Si", 0.9952, 0.5041, 0.0867], ["Si", 0.2532, 0.7491, 0.0868], ["Si", 0.5008, 0.9969, 0.0874], ["Si", 0.7496, 0.252, 0.0876], ["Si", 0.4999, 0.4972, 0.0874], ["Si", 0.7558, 0.7487, 0.0862], ["Si", 0.1271, 0.3772, 0.0468], ["Si", 0.3774, 0.1254, 0.0439], ["Si", 0.1279, 0.8799, 0.0443], ["Si", 0.3782, 0.6204, 0.0419], ["Si", 0.6241, 0.3742, 0.042], ["Si", 0.8719, 0.1212, 0.0449], ["Si", 0.6297, 0.8736, 0.043], ["Si", 0.8778, 0.629, 0.0369], ["Si", 0.0241, 0.2269, 0.0073], ["Si", 0.2315, 0.0243, 0.0004], ["Si", 0.0325, 0.7454, 0.9953], ["Si", 0.2246, 0.5188, 1.0], ["Si", 0.5154, 0.2302, 0.9982], ["Si", 0.7272, 0.0236, 0.9981], ["Si", 0.5257, 0.7276, 0.0002], ["Si", 0.7263, 0.5156, 0.9959], ["O", 0.2699, 0.9727, 0.9524], ["O", 0.1361, 0.6375, 0.9912], ["O", 0.7324, 0.0128, 0.7398], ["O", 0.9877, 0.2008, 0.7912], ["O", 0.6338, 0.9481, 0.6655], ["O", 0.9917, 0.7184, 0.5749], ["O", 0.2786, 0.8761, 0.8751], ["Sc", 0.6251, 0.6047, 0.5299], ["Sc", 0.3875, 0.2428, 0.8956], ["O", 0.3256, 0.8402, 0.7035], ["Sc", 0.131, 0.2575, 0.8357], ["O", 0.253, 0.3075, 0.7883], ["Sc", 0.3409, 0.8637, 0.6371], ["O", 0.4968, 0.3374, 0.854], ["O", 0.9838, 0.477, 0.5681], ["O", 0.0397, 0.0254, 0.4883], ["Sc", 0.3584, 0.2254, 0.7422], ["O", 0.0545, 0.3257, 0.6402], ["O", 0.3421, 0.8559, 0.795], ["Ti", 0.3989, 0.9322, 0.7429], ["Sc", 0.8492, 0.591, 0.7034], ["Sc", 0.1417, 0.3822, 0.5833], ["Sc", 0.3537, 0.5976, 0.5808], ["Sc", 0.0812, 0.0836, 0.7518], ["O", 0.2567, 0.7817, 0.58], ["O", 0.6086, 0.6223, 0.8127], ["O", 0.2304, 0.2207, 0.5875], ["Ti", 0.8321, 0.0699, 0.9007], ["O", 0.5037, 0.9747, 0.4941], ["O", 0.0237, 0.6138, 0.6851], ["O", 0.3692, 0.3676, 0.4545], ["O", 0.0393, 0.9956, 0.5856], ["O", 0.7297, 0.2258, 0.8023], ["O", 0.4786, 0.0796, 0.7274], ["Sc", 0.6207, 0.3923, 0.7195], ["Ti", 0.0939, 0.8368, 0.5965], ["Sc", 0.2176, 0.7392, 0.8295], ["Ti", 0.1457, 0.4666, 0.9014], ["Sc", 0.9598, 0.7979, 0.7976], ["O", 0.3643, 0.6209, 0.8181], ["O", 0.9827, 0.5267, 0.9244], ["O", 0.2706, 0.0203, 0.5397], ["O", 0.2703, 0.2917, 0.6894], ["O", 0.8124, 0.3151, 0.4678], ["O", 0.7619, 0.2593, 0.7193], ["Sc", 0.3903, 0.438, 0.6675], ["Sc", 0.8456, 0.5707, 0.5976], ["O", 0.992, 0.0674, 0.9017], ["Sc", 0.631, 0.8633, 0.608], ["O", 0.0289, 0.348, 0.8794], ["O", 0.2376, 0.4579, 0.9518], ["O", 0.9727, 0.3925, 0.722], ["O", 0.2618, 0.3773, 0.8684], ["Sc", 0.9817, 0.6899, 0.8923], ["Ti", 0.1306, 0.114, 0.5281], ["Sc", 0.9075, 0.2654, 0.6769], ["O", 0.7221, 0.7051, 0.4887], ["O", 0.4806, 0.7292, 0.6348], ["O", 0.5347, 0.5389, 0.6931], ["O", 0.7857, 0.1933, 0.6331], ["Ti", 0.895, 0.3748, 0.9224], ["O", 0.1153, 0.7295, 0.7732], ["O", 0.3077, 0.044, 0.6422], ["O", 0.4502, 0.074, 0.8809], ["Sc", 0.6916, 0.8454, 0.7198], ["O", 0.772, 0.4852, 0.6508], ["Sc", 0.8582, 0.3397, 0.7726], ["O", 0.2013, 0.219, 0.4879], ["O", 0.0354, 0.128, 0.6921], ["O", 0.0199, 0.8031, 0.9454], ["Sc", 0.1241, 0.946, 0.9061], ["O", 0.9611, 0.2918, 0.9653], ["Sc", 0.6301, 0.0878, 0.5346], ["O", 0.2218, 0.5211, 0.5436], ["Sc", 0.3804, 0.4289, 0.813], ["Sc", 0.38, 0.8579, 0.5292], ["Sc", 0.8739, 0.3535, 0.5261], ["O", 0.6242, 0.6217, 0.9852], ["O", 0.7796, 0.9867, 0.9505], ["O", 0.7391, 0.456, 0.5602], ["O", 0.9731, 0.4862, 0.4869], ["O", 0.6944, 0.6831, 0.5907], ["O", 0.4759, 0.3612, 0.7584], ["Sc", 0.1722, 0.7098, 0.7096], ["Sc", 0.1749, 0.1719, 0.6499], ["O", 0.1179, 0.6313, 0.4561], ["Ti", 0.4881, 0.7457, 0.8112], ["O", 0.2544, 0.481, 0.626], ["O", 0.4523, 0.2723, 0.9535], ["O", 0.7897, 0.2417, 0.8974], ["O", 0.7572, 0.4934, 0.7505], ["Sc", 0.3332, 0.0137, 0.8347], ["O", 0.4713, 0.9374, 0.5851], ["O", 0.8016, 0.444, 0.8297], ["O", 0.764, 0.2069, 0.5459], ["O", 0.6186, 0.124, 0.9871], ["O", 0.0077, 0.2252, 0.5502], ["O", 0.5397, 0.831, 0.757], ["O", 0.8778, 0.8694, 0.4572], ["O", 0.9665, 0.9611, 0.7711], ["O", 0.1456, 0.6105, 0.8719], ["Sc", 0.3762, 0.1062, 0.5853], ["O", 0.2748, 0.7945, 0.4824], ["O", 0.5092, 0.4894, 0.6094], ["O", 0.5482, 0.4977, 0.4865], ["O", 0.8653, 0.6835, 0.8414], ["O", 0.5131, 0.8324, 0.8574], ["O", 0.1251, 0.1279, 0.9887], ["O", 0.8212, 0.7212, 0.7576], ["Sc", 0.6441, 0.1167, 0.6928], ["O", 0.7629, 0.4518, 0.9498], ["Sc", 0.819, 0.068, 0.7928], ["Sc", 0.8728, 0.1016, 0.5829], ["Sc", 0.6464, 0.321, 0.6042], ["Ti", 0.7644, 0.5965, 0.8034], ["O", 0.6384, 0.131, 0.461], ["O", 0.5326, 0.1998, 0.5736], ["Sc", 0.1207, 0.4501, 0.6863], ["Ti", 0.5992, 0.6127, 0.6444], ["O", 0.263, 0.5533, 0.7069], ["O", 0.7257, 0.7112, 0.6751], ["O", 0.7919, 0.9962, 0.8508], ["O", 0.4749, 0.794, 0.9578], ["O", 0.0561, 0.8308, 0.8551], ["O", 0.1432, 0.8222, 0.6518], ["O", 0.4659, 0.6929, 0.5416], ["Sc", 0.0705, 0.6019, 0.5276], ["Sc", 0.6794, 0.3181, 0.8516], ["O", 0.2691, 0.06, 0.7665], ["Sc", 0.4293, 0.9068, 0.913], ["O", 0.2165, 0.122, 0.8644], ["O", 0.735, 0.9763, 0.571], ["O", 0.5537, 0.2911, 0.6678]]}, "structure_after_r2scan": {"lattice_angstrom": [[10.88, 0.0, 0.0], [0.0, 10.88, 0.0], [0.0, 0.0, 30.856]], "sites_fractional": [["Si", 0.9808, 0.9766, 0.442], ["Si", 0.2649, 0.2742, 0.442], ["Si", 0.0163, 0.5253, 0.4375], ["Si", 0.2271, 0.7336, 0.4392], ["Si", 0.5297, 0.0279, 0.4442], ["Si", 0.736, 0.2359, 0.4346], ["Si", 0.48, 0.4707, 0.4433], ["Si", 0.7739, 0.77, 0.4448], ["Si", 0.1246, 0.3774, 0.3971], ["Si", 0.3746, 0.1249, 0.401], ["Si", 0.1222, 0.8749, 0.3962], ["Si", 0.3758, 0.6211, 0.4002], ["Si", 0.6175, 0.373, 0.3951], ["Si", 0.8761, 0.1181, 0.3963], ["Si", 0.6279, 0.8765, 0.4009], ["Si", 0.87, 0.6291, 0.3967], ["Si", 0.9996, 0.2491, 0.3534], ["Si", 0.2513, 0.0007, 0.354], ["Si", 0.9982, 0.7499, 0.3518], ["Si", 0.2517, 0.5014, 0.3528], ["Si", 0.4954, 0.2463, 0.3522], ["Si", 0.7488, 0.9967, 0.3525], ["Si", 0.4999, 0.7503, 0.3554], ["Si", 0.7476, 0.4991, 0.353], ["Si", 0.125, 0.125, 0.3085], ["Si", 0.375, 0.375, 0.3085], ["Si", 0.125, 0.625, 0.3085], ["Si", 0.375, 0.875, 0.3085], ["Si", 0.625, 0.125, 0.3085], ["Si", 0.875, 0.375, 0.3085], ["Si", 0.625, 0.625, 0.3085], ["Si", 0.875, 0.875, 0.3085], ["Si", 0.0, 0.0, 0.2644], ["Si", 0.25, 0.25, 0.2644], ["Si", 0.0, 0.5, 0.2644], ["Si", 0.25, 0.75, 0.2644], ["Si", 0.5, 0.0, 0.2644], ["Si", 0.75, 0.25, 0.2644], ["Si", 0.5, 0.5, 0.2644], ["Si", 0.75, 0.75, 0.2644], ["Si", 0.125, 0.375, 0.2204], ["Si", 0.375, 0.125, 0.2204], ["Si", 0.125, 0.875, 0.2204], ["Si", 0.375, 0.625, 0.2204], ["Si", 0.625, 0.375, 0.2204], ["Si", 0.875, 0.125, 0.2204], ["Si", 0.625, 0.875, 0.2204], ["Si", 0.875, 0.625, 0.2204], ["Si", 0.0, 0.25, 0.1763], ["Si", 0.25, 0.0, 0.1763], ["Si", 0.0, 0.75, 0.1763], ["Si", 0.25, 0.5, 0.1763], ["Si", 0.5, 0.25, 0.1763], ["Si", 0.75, 0.0, 0.1763], ["Si", 0.5, 0.75, 0.1763], ["Si", 0.75, 0.5, 0.1763], ["Si", 0.125, 0.125, 0.1322], ["Si", 0.375, 0.375, 0.1322], ["Si", 0.125, 0.625, 0.1322], ["Si", 0.375, 0.875, 0.1322], ["Si", 0.625, 0.125, 0.1322], ["Si", 0.875, 0.375, 0.1322], ["Si", 0.625, 0.625, 0.1322], ["Si", 0.875, 0.875, 0.1322], ["Si", 0.9991, 0.9975, 0.0883], ["Si", 0.2526, 0.2504, 0.089], ["Si", 0.994, 0.5058, 0.087], ["Si", 0.253, 0.7493, 0.0867], ["Si", 0.4998, 0.9982, 0.0876], ["Si", 0.7507, 0.2515, 0.0877], ["Si", 0.4998, 0.4988, 0.0877], ["Si", 0.7545, 0.7498, 0.0862], ["Si", 0.1263, 0.3791, 0.0477], ["Si", 0.3769, 0.1273, 0.0438], ["Si", 0.1298, 0.8811, 0.0433], ["Si", 0.3784, 0.6215, 0.0415], ["Si", 0.6282, 0.3792, 0.043], ["Si", 0.8708, 0.1188, 0.0444], ["Si", 0.6269, 0.8741, 0.0432], ["Si", 0.8778, 0.6318, 0.0368], ["Si", 0.0231, 0.229, 0.0091], ["Si", 0.2308, 0.0284, 0.9996], ["Si", 0.0337, 0.7447, 0.9956], ["Si", 0.2246, 0.5184, 0.0007], ["Si", 0.5187, 0.236, 0.0015], ["Si", 0.7224, 0.0229, 0.9982], ["Si", 0.5227, 0.7314, 0.9995], ["Si", 0.725, 0.5226, 0.9959], ["O", 0.2658, 0.9816, 0.9504], ["O", 0.1369, 0.6365, 0.9903], ["O", 0.7444, 0.0109, 0.7377], ["O", 0.9887, 0.2109, 0.7902], ["O", 0.6506, 0.9426, 0.6627], ["O", 0.9926, 0.7201, 0.5772], ["O", 0.2819, 0.8775, 0.8746], ["Sc", 0.6272, 0.6131, 0.5301], ["Sc", 0.4024, 0.2662, 0.8984], ["O", 0.3368, 0.8461, 0.7035], ["Sc", 0.1278, 0.2579, 0.8356], ["O", 0.2584, 0.3004, 0.7886], ["Sc", 0.3387, 0.8775, 0.6377], ["O", 0.5056, 0.3539, 0.8544], ["O", 0.9863, 0.4821, 0.5674], ["O", 0.0392, 0.0318, 0.487], ["Sc", 0.3662, 0.2258, 0.74], ["O", 0.0604, 0.3423, 0.6404], ["O", 0.3522, 0.8607, 0.7954], ["Ti", 0.4118, 0.9362, 0.743], ["Sc", 0.8663, 0.5842, 0.7052], ["Sc", 0.1479, 0.3988, 0.5842], ["Sc", 0.3542, 0.6134, 0.5805], ["Sc", 0.0875, 0.0949, 0.7515], ["O", 0.2557, 0.7929, 0.5816], ["O", 0.6184, 0.6282, 0.8146], ["O", 0.2217, 0.2306, 0.5855], ["Ti", 0.8268, 0.071, 0.9019], ["O", 0.4974, 0.9873, 0.4946], ["O", 0.039, 0.6219, 0.6865], ["O", 0.3718, 0.3711, 0.4563], ["O", 0.0269, 0.994, 0.591], ["O", 0.7317, 0.2311, 0.802], ["O", 0.4911, 0.0817, 0.7254], ["Sc", 0.6234, 0.394, 0.7196], ["Ti", 0.0917, 0.8409, 0.5994], ["Sc", 0.2256, 0.7392, 0.8308], ["Ti", 0.1459, 0.4658, 0.9026], ["Sc", 0.9684, 0.8051, 0.7978], ["O", 0.3729, 0.6236, 0.8182], ["O", 0.9889, 0.5263, 0.9246], ["O", 0.2611, 0.0271, 0.5398], ["O", 0.276, 0.2996, 0.6885], ["O", 0.8097, 0.308, 0.471], ["O", 0.7673, 0.2638, 0.7195], ["Sc", 0.3976, 0.4435, 0.6664], ["Sc", 0.8515, 0.5763, 0.599], ["O", 0.9825, 0.0654, 0.9118], ["Sc", 0.626, 0.873, 0.6032], ["O", 0.0308, 0.3451, 0.8813], ["O", 0.24, 0.4551, 0.9523], ["O", 0.9744, 0.4111, 0.7228], ["O", 0.2637, 0.3686, 0.869], ["Sc", 0.9864, 0.69, 0.8925], ["Ti", 0.1268, 0.1262, 0.5256], ["Sc", 0.9012, 0.2947, 0.6735], ["O", 0.7273, 0.7103, 0.4896], ["O", 0.479, 0.7415, 0.6359], ["O", 0.5415, 0.5409, 0.692], ["O", 0.7859, 0.1873, 0.6361], ["Ti", 0.8951, 0.3754, 0.9238], ["O", 0.1243, 0.7343, 0.7744], ["O", 0.3019, 0.0566, 0.6417], ["O", 0.4266, 0.0911, 0.8792], ["Sc", 0.704, 0.8411, 0.7185], ["O", 0.8113, 0.4673, 0.6515], ["Sc", 0.8613, 0.345, 0.7721], ["O", 0.1982, 0.2312, 0.4873], ["O", 0.037, 0.1485, 0.6935], ["O", 0.0182, 0.8004, 0.9455], ["Sc", 0.1217, 0.9523, 0.9034], ["O", 0.9574, 0.2956, 0.9675], ["Sc", 0.625, 0.1084, 0.5319], ["O", 0.2218, 0.5367, 0.5439], ["Sc", 0.3831, 0.4302, 0.8125], ["Sc", 0.3748, 0.8694, 0.5286], ["Sc", 0.8731, 0.3606, 0.5268], ["O", 0.6228, 0.6273, 0.9832], ["O", 0.7604, 0.9845, 0.9487], ["O", 0.7411, 0.4694, 0.5611], ["O", 0.9712, 0.49, 0.4866], ["O", 0.6961, 0.6919, 0.5931], ["O", 0.4788, 0.3635, 0.7584], ["Sc", 0.1841, 0.7168, 0.7114], ["Sc", 0.1693, 0.1835, 0.6498], ["O", 0.1161, 0.635, 0.4561], ["Ti", 0.4971, 0.751, 0.8124], ["O", 0.2608, 0.493, 0.626], ["O", 0.4625, 0.286, 0.9564], ["O", 0.789, 0.245, 0.8976], ["O", 0.7571, 0.4967, 0.7508], ["Sc", 0.3206, 0.0194, 0.8326], ["O", 0.4629, 0.9493, 0.5865], ["O", 0.8132, 0.4485, 0.8291], ["O", 0.7524, 0.2283, 0.553], ["O", 0.6176, 0.1278, 0.9886], ["O", 0.9947, 0.2211, 0.5498], ["O", 0.5521, 0.8335, 0.7575], ["O", 0.8802, 0.8727, 0.4576], ["O", 0.9762, 0.9695, 0.7715], ["O", 0.1508, 0.6079, 0.8716], ["Sc", 0.3675, 0.1168, 0.584], ["O", 0.2714, 0.7951, 0.4838], ["O", 0.5125, 0.5027, 0.6088], ["O", 0.545, 0.5076, 0.4879], ["O", 0.8729, 0.6872, 0.8409], ["O", 0.5188, 0.8364, 0.8591], ["O", 0.127, 0.1354, 0.9896], ["O", 0.8333, 0.7229, 0.7575], ["Sc", 0.6619, 0.1147, 0.6905], ["O", 0.7653, 0.4588, 0.9497], ["Sc", 0.8251, 0.0742, 0.7918], ["Sc", 0.8672, 0.1042, 0.5836], ["Sc", 0.6469, 0.3244, 0.6019], ["Ti", 0.7726, 0.6024, 0.8028], ["O", 0.6368, 0.1357, 0.4602], ["O", 0.5229, 0.2123, 0.5722], ["Sc", 0.1311, 0.4582, 0.6881], ["Ti", 0.5957, 0.6273, 0.6439], ["O", 0.2747, 0.5586, 0.7081], ["O", 0.7348, 0.6955, 0.6765], ["O", 0.8037, 0.0008, 0.8495], ["O", 0.4686, 0.8014, 0.9578], ["O", 0.0605, 0.8301, 0.8557], ["O", 0.1469, 0.8309, 0.6544], ["O", 0.4716, 0.7109, 0.5438], ["Sc", 0.0674, 0.6097, 0.5263], ["Sc", 0.6877, 0.3279, 0.8509], ["O", 0.2778, 0.0613, 0.7625], ["Sc", 0.4268, 0.9159, 0.9128], ["O", 0.1691, 0.0913, 0.8533], ["O", 0.726, 0.9894, 0.5663], ["O", 0.5591, 0.2979, 0.6664]]}, "definitions": "The barrier for holes is the channel's valence edge less the insulator's, and that for electrons is the insulator's conduction edge less the channel's. By our own rule, the glass's valence edge passes over one filled level for every 20 anions, which in oxides usually puts it 0.2 to 0.7 eV under the highest, and with nitrogen can put it further. Its conduction edge passes over up to as many empty levels that are spread over fewer than ten atoms.", "run_times": ["r²SCAN and HSE06 on the channel's crystal in our DFT code (8 atoms): 26 s on 16 vCPUs (Intel Xeon).", "melt, quench and vibrations of the glass with PET-MAD, 6 runs (104 atoms): 1,713 to 5,032 s each on 4 vCPUs (AMD EPYC).", "r²SCAN relaxation of the glass in our DFT code, 6 runs (104 atoms): 136 to 363 s each on 16 vCPUs (AMD EPYC).", "levels of the glass in our DFT code, once with HSE06 and twice with dielectric-dependent PBE0, 6 runs (104 atoms): 237 to 515 s each on 16 vCPUs (AMD EPYC, Intel Xeon).", "melt and quench of the insulator on the channel with PET-MAD, 10 runs (221 atoms): 498 to 1,504 s each on 16 vCPUs (AMD EPYC, Intel Xeon).", "r²SCAN relaxation of the stack in our DFT code, 10 runs (221 atoms): 108 to 782 s each on 16 vCPUs (AMD EPYC, Intel Xeon)."]}